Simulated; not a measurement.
{"formula": "Rb2CuInCl6", "space_group": "Fm-3m", "property": "refractive index and optical absorption", "method": {"name": "r²SCAN+rVV10 by independent particles, moved to HSE06's gap, without excitons, local fields, phonons or spin–orbit coupling", "program": "dft"}, "notes": ["The remaining notes are on the crystal's structure and ground state.", "r²SCAN binds monovalent Cu in halides too weakly against divalent Cu and the metal, by 0.3 to 0.5 eV for each Cu atom in our tests against measurement. So it makes the real CuCl, CuBr and CuI unstable, and halides with less Cu too stable.", "r²SCAN+rVV10 puts Cu's and Ag's filled d levels too high, so such a compound's gap is typically 1 to 2 eV too narrow, and can close."], "caution": "Some of these results are doubtful; see the notes after them.", "values": {"refractive_index_at_589_nm": null, "onset_of_direct_absorption_at_1_per_μm_eV": null}, "structure": {"cell": {"a": 10.024}, "sites": [["Rb", "8c", 0.25, 0.25, 0.25], ["Cu", "4a", 0, 0, 0], ["In", "4b", 0.5, 0.5, 0.5], ["Cl", "24e", 0.2471, 0, 0]], "relaxed_in": "r²SCAN+rVV10", "starting_structure": "a calculated one from the Open Quantum Materials Database"}, "ground_state": {"method": "r²SCAN+rVV10", "program": "dft", "energy_above_hull_meV_per_atom": 13, "magnetic_order": "none"}, "notes_on_the_results": {"notes": ["The unshifted direct gap is under 0.15 eV. The dipoles grow as one over that gap, and a shift doesn't shrink them, so the absorption near the edge can be far too high. So none of the figures in these notes is given as a value.", "Optical spectrum by independent particles, in the DFT code with r²SCAN+rVV10, without excitons, local fields, phonons or spin–orbit coupling. Every transition is moved up by 1.14 eV, which makes the least direct gap 1.25 eV, as in HSE06. That is also its band gap.", "The transition across r²SCAN+rVV10's least direct gap, at Γ, is forbidden or nearly so: its Kane energy 2|p|²/m is under 0.01 eV. The first one at that point whose mean Kane energy is 1 eV or more lies 2.70 eV higher.", "Averaged over polarisations, absorption reaches 1 per μm (10⁴ cm⁻¹) at 1.29 eV, which is 0.04 eV above the band gap of 1.25 eV, and 10 per μm at 2.96 eV. At 589 nm (2.10 eV) it is 4.3 per μm.", "Up to 8 eV, the mean ε₂, smoothed by 0.1 eV, has peaks of 2.7 at 3.4 eV and 1.9 at 5.9 eV.", "With the ions held, the mean permittivity is 4.05 in the static limit, for a long-wave index of 2.01. At 589 nm the refractive index is 2.09. That photon's energy lies above the direct gap, so the index there is the real part of a complex one, and can change fast with the wavelength. The index rises by 0.0158 from 656 to 486 nm, for an Abbe number of 68.7, which doesn't count, since the crystal absorbs at or near those wavelengths.", "Sunlight (AM1.5G) offers 37.7 mA/cm² above the band gap of 1.25 eV, of which a film 500 nm thick on a mirror, with no reflection at its front, absorbs 35.0. With only the radiative loss of a perfect absorber with that gap, the film's efficiency would be 30.6%.", "The shift exceeds the gap that it corrects, so the strength of the absorption near the edge is uncertain."], "on_the_method": {"known_error": "Our tests don't cover a spectrum that fails its checks."}}, "run_times": {"this_property": ["HSE06 single point (10 atoms, 4×4×4 k-mesh): 19 s on 16 vCPUs (Intel Xeon).", "r²SCAN+rVV10 single point with independent-particle optics (10 atoms, 5×5×5 k-mesh, 93 bands, k·p interpolation between the k-points): 43 s on 4 vCPUs (Intel Xeon).", "r²SCAN+rVV10 single point with independent-particle optics (10 atoms, 5×5×5 k-mesh, 1 k-point for the optics, 14 empty bands): 20 s on 4 vCPUs (Intel Xeon).", "Together these used 9.3 vCPU-minutes."]}}